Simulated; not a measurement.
{"formula": "GdCuSi2", "space_group": "Cmcm", "property": "relaxed structure and formation energy", "method": {"name": "r²SCAN", "program": "dft", "known_error": "On alloys and other crystals with few anions or none in our tests, it missed measured formation enthalpies by 0.05 eV per atom and volumes by 1.5% on average. Its competing phases and elements may have used any of our builds. Put on one zero, their energies agreed within 0.13 meV per atom in nine of ten, but about one magnetic run in fifty ended in another state."}, "notes": ["A learned potential took the relaxation's first steps, and DFT finished it. No distortion of lower symmetry was looked for, except any that an order of spins or orbitals brings, so the crystal may be unstable against one.", "The hull is built from a list of measured and predicted phases of these elements, in the same method. Most of those were relaxed by a learned potential and then loosely by DFT, which in a few left the potential's cell as it was.", "In our tests the cohesive energies of 22 transition metals missed by 0.4 eV per atom on average, and a compound carries its elements' errors in proportion.", "The states at the Fermi level are averaged over about 0.1 eV.", "A label such as Si1 counts that element's sites, in the structure's order.", "The formation energy is relative to ferromagnetic hcp Gd, fcc Cu and diamond Si.", "Our list of phases has no other structure of this formula, so none was compared.", "r²SCAN can choose the wrong magnetic order in a metal."], "values": {"formation_energy_eV_per_atom": -0.62, "energy_above_hull_meV_per_atom": 20, "cohesive_energy_eV_per_atom": 4.93, "band_gap_eV": 0.0, "states_at_fermi_level_per_eV_per_atom": 0.22, "unenhanced_sommerfeld_coefficient_mJ_per_K2_per_mol_of_atoms": 0.52, "density_g_per_cm3": 6.75, "volume_Å3_per_atom": 17.03, "magnetic_order": "antiferromagnetic", "kind_of_order_is_decided_in_this_method": true, "net_moment_μB_per_formula_unit": 0.0, "dimensions_of_bonding": 3, "is_polar": false, "nearest_neighbours_Å": {"Si–Si": 2.33, "Cu–Si": 2.37, "Gd–Si": 3.06}, "neighbours": {"Gd": "10 Si (2 at 3.06, 4 at 3.07 and 4 at 3.11 Å) and 4 Cu (2 at 3.17 and 2 at 3.19 Å) [1 more Si at 3.70 Å]", "Cu": "4 Si (2 at 2.37 and 2 at 2.38 Å), 4 Cu at 2.86 Å and 4 Gd (2 at 3.17 and 2 at 3.19 Å)", "Si1": "1 Si at 2.33 Å, 4 Cu (2 at 2.37 and 2 at 2.38 Å) and 4 Gd at 3.11 Å [1 more Gd at 3.70 Å]", "Si2": "3 Si (1 at 2.33 and 2 at 2.34 Å) and 6 Gd (2 at 3.06 and 4 at 3.07 Å)"}, "shortest_distances_of_other_pairs_Å": {"Gd–Gd": 3.97}, "lowest_mixture_of_other_formulas": [{"formula": "Gd2CuSi3", "space_group": "Fmmm", "share_of_atoms": 0.5, "formation_energy_eV_per_atom": -0.77, "structure_is_by_analogy": true}, {"formula": "GdCu2Si2", "space_group": "I4/mmm", "share_of_atoms": 0.417, "formation_energy_eV_per_atom": -0.614, "structure_is_from": "the Materials Project"}, {"formula": "Si", "share_of_atoms": 0.083}], "energy_above_that_mixture_meV_per_atom": 20}, "structure": {"cell": {"a": 4.045, "b": 16.658, "c": 4.044}, "sites": [["Gd", "4c", 0, 0.1025, 0.25], ["Cu", "4c", 0, 0.7508, 0.25], ["Si", "4c", 0, 0.3247, 0.25], ["Si", "4c", 0, 0.4648, 0.25]], "relaxed_in": "r²SCAN", "before_relaxation": {"source": "a calculated one from the Alexandria database", "space_group": "Cmcm", "cell": {"a": 4.044, "b": 16.813, "c": 4.056}, "sites": [["Gd", "4c", 0, 0.1017, 0.25], ["Cu", "4c", 0, 0.7506, 0.25], ["Si", "4c", 0, 0.3256, 0.25], ["Si", "4c", 0, 0.4647, 0.25]]}}, "notes_on_the_results": {"notes": ["The relaxed crystal is itself among the listed phases, one from Alexandria.", "Its electrons could fill whole bands, but these overlap the next by at least 0.75 eV."]}, "run_times": {"relaxation_and_ground_state": ["The learned potential PET-OMat, first guess at the structure, which DFT may not use (8 atoms): 8 s on 4 vCPUs (AMD EPYC).", "r²SCAN single point, 3 runs (8 atoms, spin-polarised): from 12 s (64 k-points) to 82 s (672 k-points) on 4 vCPUs (Intel Xeon), summing to 2.4 min.", "r²SCAN relaxation, 3 runs (8 atoms, spin-polarised): from 20 s (270 k-points, 6 steps) to 35 s (630 k-points, 4 steps) on 4 vCPUs (AMD EPYC 9R45), summing to 82 s.", "r²SCAN relaxation (16 atoms, 336 k-points, spin-polarised, 4 steps): 39 s on 16 vCPUs (AMD EPYC).", "r²SCAN single point, 3 runs (8 atoms, spin-polarised, light settings): from 20 s (288 k-points) to 35 s (280 k-points) on 4 vCPUs (Intel Xeon), summing to 82 s.", "r²SCAN single point, 7 runs (16 atoms, spin-polarised): from 12 s (144 k-points, light settings) to 32 s (336 k-points) on 16 vCPUs, summing to 2.4 min.", "r²SCAN single point with band energies (16 atoms, 336 k-points, bands at 258 k-points, spin-polarised): 32 s on 16 vCPUs (AMD EPYC).", "r²SCAN single point with band energies (16 atoms, 336 k-points, bands at 69 k-points, spin-polarised): 81 s on 4 vCPUs (Intel Xeon 6975P-C).", "r²SCAN single point with band energies (16 atoms, 336 k-points, bands at 60 k-points, spin-polarised): 4 s on one H100 GPU.", "Together these used 83 vCPU-minutes and 4 s of an H100."]}}